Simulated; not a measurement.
{"formula": "BaTa2O6", "space_group": "P-31m", "property": "point defect", "of": {"defect": "O vacancy"}, "method": {"name": "HSE06 supercell at one k-point, with the atoms held where r²SCAN left them after a search in PBEsol, and corrected for its size", "program": "VASP 6.6.1, with our DFT code for the band gap and the permittivities, and pydefect 0.10.1 for the correction", "known_error": "Seven anion vacancies' levels were 0.5 eV from measured ones on average."}, "notes": ["Charges from +2 to −2 were calculated, in a supercell of 72 atoms whose images lie 10.7 Å apart. There, at one mean-value k-point, away from Γ, VASP relaxed eleven defect structures with PBEsol, and then, with r²SCAN, the best at each charge that the defect held. A relaxation stops, often at its first step in the second functional, once it is predicted to gain under 4 meV more in the first or 8 meV in the second, and that gain is counted. One that runs out of steps may have up to 50 meV left. The size correction (after Kumagai and Oba) uses a static permittivity of 9.5 to 18.3 by axis.", "The remaining notes are on the crystal's structure and ground state.", "In a wide-gap oxide of Ti, V, Nb, Ta, Mo or W, the gap in r²SCAN is typically 0 to 15% below the measured edge of absorption, by our tests."], "caution": "Some of these results are doubtful; see the notes after them.", "values": {"host_band_gap_eV": 5.93, "stable_charges": [2, 0, -1, -2], "further_charges_may_be_stable": true, "transition_levels": [{"charges": "+2/0", "above_valence_band_eV": 3.84, "below_conduction_band_eV": 2.09}, {"charges": "0/-1", "above_valence_band_eV": 4.97, "below_conduction_band_eV": 0.96}, {"charges": "-1/-2", "above_valence_band_eV": 5.5, "below_conduction_band_eV": 0.44}]}, "structure": {"cell": {"a": 5.351, "c": 5.679}, "sites": [["Ba", "1a", 0, 0, 0], ["Ta", "2d", "1/3", "2/3", 0.5], ["O", "6k", 0.3953, 0, 0.303]], "relaxed_in": "r²SCAN", "starting_structure": "a calculated one from the Alexandria database"}, "ground_state": {"method": "r²SCAN", "program": "our DFT code", "energy_above_hull_meV_per_atom": 17, "magnetic_order": "none"}, "notes_on_the_results": {"notes": ["VASP then ran HSE06 on five of the defect's structures and on the perfect cell, with the atoms held. Those are the states that were stable in r²SCAN or might become so, and the hybrid hasn't tested any other charge. The valence-band top is the perfect cell's highest level, moved by r²SCAN's step from its k-point to the true top, and the gap of 5.9 eV is HSE06's by our DFT code. These values leave out spin–orbit coupling, which narrows the ground state's gap by 0.05 eV.", "As the Fermi level rises through the gap, the defect's charge goes from +2 to 0, then −1, then −2. (+2/0) lies 3.84 eV above the valence-band top and 2.09 eV below the conduction-band bottom. It takes more than one electron at once, but there the charge +1 lies 0.02 eV higher, so near that a negative U isn't shown. (0/−1) lies 4.97 eV above the valence-band top and 0.96 eV below the conduction-band bottom. (−1/−2) lies 5.50 eV above the valence-band top and 0.44 eV below the conduction-band bottom.", "Counting from the valence-band top, the study from r²SCAN's energies, in the same gap, has (+2/+1) at 3.67 eV; (+1/0) at 3.77 eV; (0/−1) at 4.81 eV; (−1/−2) at 5.40 eV.", "At a charge of +2, its 2 nearest Ta (at first 1.99 Å away) move about 0.35 Å outwards. At a charge of 0, its 2 nearest Ta (at first 1.99 Å away) move by under 0.05 Å on average. At a charge of −1, with one unpaired electron and 77% of the atoms' spin on two Ta, its 2 nearest Ta (at first 1.99 Å away) move about 0.15 Å inwards. At a charge of −2, its 2 nearest Ta (at first 1.99 Å away) move about 0.15 Å inwards.", "In the study in r²SCAN, the last electron at a charge of −1 and −2 is bound hardly more deeply, if at all, than one that traps itself in the perfect crystal, which gains 0.99 eV with its self-interaction avoided. So it may belong or pass to the host, and those charges may not be stable. In such a compound of Ta, HSE06's gap may be too wide as well as too narrow, and the levels' depths err with it.", "The remaining notes are on the crystal's structure and ground state.", "The crystal lies 17 meV per atom above another structure of this formula, one built by analogy with a form of BaNb₂O₆, in space group Pbam."]}, "run_times": {"this_property": ["Our DFT code, r²SCAN single point (9 atoms, 81 k-points): 4 s on 4 vCPUs (AMD EPYC 9R45).", "Our DFT code, HSE06 single point with band energies (9 atoms, 4×4×4 k-mesh, bands at 5 k-points): 67 s on 16 vCPUs (Intel Xeon).", "Our DFT code, r²SCAN single point with band energies (9 atoms, 180 k-points, bands at 4 k-points): 8 s on 4 vCPUs (Intel Xeon 6975P-C).", "Our DFT code, r²SCAN DFPT Γ-point phonons, permittivity and Born charges with their ground state (9 atoms, 81 k-points, further k-points of its own for the field's response): 13 s on 16 vCPUs (AMD EPYC).", "pydefect, finite-size charge corrections, 17 runs: 2 to 6 s each on 4 vCPUs, summing to 52 s.", "Its runs, timed or not, include those on the perfect crystal, and the semilocal search for the defect's structures."]}}